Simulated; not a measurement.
{"formula": "Co5Zn2SiB2", "space_group": "P4/mbm", "property": "relaxed structure and formation energy", "method": {"name": "r²SCAN", "program": "dft", "known_error": "On alloys and other crystals with few anions or none in our tests, it missed measured formation enthalpies by 0.05 eV per atom and volumes by 1.5% on average. Its competing phases and elements may have used any of our builds. Put on one zero, their energies agreed within 0.13 meV per atom in nine of ten, but about one magnetic run in fifty ended in another state."}, "notes": ["A learned potential took the relaxation's first steps, and DFT finished it. No distortion of lower symmetry was looked for, except any that an order of spins or orbitals brings, so the crystal may be unstable against one.", "The hull is built from a list of measured and predicted phases of these elements, in the same method. Most of those were relaxed by a learned potential and then loosely by DFT, which in a few left the potential's cell as it was.", "In our tests the cohesive energies of 22 transition metals missed by 0.4 eV per atom on average, and a compound carries its elements' errors in proportion.", "The states at the Fermi level are averaged over about 0.1 eV.", "A label such as Co1 counts that element's sites, in the structure's order.", "Our list of phases has no other structure of this formula, so none was compared.", "r²SCAN puts the magnetic metals Cr, Fe and Co too low in energy beside many of their compounds, so one that has been made can seem unstable, most of all where that element is among its competing phases. In our tests, the formation energies of CoSb, Co₂P, Zr₂Co, HfCo₂, FeGe, FeSi and Cr₃Si lay about 0.1 to 0.2 eV per atom above measured ones, but those of Pt's alloys with Cr or Fe (CrPt₃, FePt, FePt₃ and Fe₃Pt) lay about as far below."], "values": {"formation_energy_eV_per_atom": -0.204, "energy_above_hull_meV_per_atom": 31, "cohesive_energy_eV_per_atom": 4.57, "band_gap_eV": 0.0, "states_at_fermi_level_per_eV_per_atom": 0.23, "unenhanced_sommerfeld_coefficient_mJ_per_K2_per_mol_of_atoms": 0.54, "density_g_per_cm3": 8.06, "volume_Å3_per_atom": 9.79, "magnetic_order": "none", "dimensions_of_bonding": 3, "is_polar": false, "nearest_neighbours_Å": {"Co–B": 1.99, "Co–Si": 2.33, "Zn–B": 2.43}, "neighbours": {"Co1": "4 B at 2.01 Å, 4 Zn at 2.51 Å and 6 Co (4 at 2.55 and 2 at 2.66 Å)", "Co2": "2 B at 1.99 Å (84° apart), 2 Si at 2.33 Å, 6 Co at 2.55 to 2.70 Å and 4 Zn (2 at 2.57 and 2 at 2.68 Å)", "Zn": "3 B (1 at 2.43 and 2 at 2.61 Å), 10 Co (2 at 2.51, 4 at 2.57 and 4 at 2.68 Å) and 2 Zn at 2.66 Å", "Si": "8 Co at 2.33 Å and 2 Si at 2.66 Å", "B": "6 Co (4 at 1.99 and 2 at 2.01 Å) and 3 Zn (1 at 2.43 and 2 at 2.61 Å)"}, "shortest_distances_of_other_pairs_Å": {"Zn–Si": 3.17}, "lowest_mixture_of_other_formulas": [{"formula": "CoB", "space_group": "Pnma", "share_of_atoms": 0.339, "formation_energy_eV_per_atom": -0.287, "structure_is_from": "the Materials Project"}, {"formula": "Co2Zn3", "space_group": "P4_132", "share_of_atoms": 0.269, "formation_energy_eV_per_atom": -0.069, "structure_is_from": "our own calculations"}, {"formula": "Co19Si8B4", "space_group": "C2", "share_of_atoms": 0.238, "formation_energy_eV_per_atom": -0.329, "structure_is_from": "the Materials Project"}, {"formula": "Co2ZnSi", "space_group": "P4/mmm", "share_of_atoms": 0.154, "formation_energy_eV_per_atom": -0.272, "structure_is_from": "Alexandria"}], "energy_above_that_mixture_meV_per_atom": 31}, "structure": {"cell": {"a": 8.584, "c": 2.656}, "sites": [["Co", "2c", 0, 0.5, 0.5], ["Co", "8j", 0.0706, 0.2111, 0.5], ["Zn", "4g", 0.1755, 0.6755, 0], ["Si", "2a", 0, 0, 0], ["B", "4g", 0.3755, 0.8755, 0]], "relaxed_in": "r²SCAN", "before_relaxation": {"source": "a calculated one from the Alexandria database", "space_group": "P4/mbm", "cell": {"a": 8.68, "c": 2.683}, "sites": [["Co", "2c", 0, 0.5, 0.5], ["Co", "8j", 0.0704, 0.2114, 0.5], ["Zn", "4g", 0.1756, 0.6756, 0], ["Si", "2a", 0, 0, 0], ["B", "4g", 0.3756, 0.8756, 0]]}}, "notes_on_the_results": {"notes": ["The formation energy is relative to ferromagnetic fcc Co (lower in r²SCAN than its usual form), hcp Zn, diamond Si and α-rhombohedral B.", "No lower state came from starting with parallel or opposed spins.", "Its electrons could fill whole bands, but these overlap the next by at least 1.06 eV."]}, "run_times": {"relaxation_and_ground_state": ["The learned potential PET-OMat, first guess at the structure, which DFT may not use (20 atoms): 7 s on 4 vCPUs (Intel Xeon).", "r²SCAN single point, 7 runs (20 atoms): from 14 s (144 k-points, light settings) to 31 s (416 k-points) on 4 vCPUs, summing to 2.8 min.", "r²SCAN single point, 5 runs (spin-polarised, light settings): from 13 s (20 atoms, 144 k-points) to 23 s (40 atoms, 90 k-points) on 16 vCPUs, summing to 84 s.", "r²SCAN relaxation (20 atoms, 180 k-points, 6 steps): 10 s on 16 vCPUs (Intel Xeon).", "r²SCAN single point with band energies (20 atoms, 256 k-points, bands at 141 k-points): 55 s on 16 vCPUs (Intel Xeon).", "Together these used 51 vCPU-minutes."]}}